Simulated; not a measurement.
{"formula": "HgAs2", "space_group": "P-3m1", "property": "electric field gradients and quadrupole couplings", "method": {"name": "r²SCAN+rVV10", "program": "dft", "known_error": "These runs use's own PAW data, which differ from the ground state's."}, "notes": ["The gradients are for atoms at rest. Vzz is the tensor's principal value of largest size. A coupling is the size of eQVzz/h, for the isotope's tabulated quadrupole moment Q (Stone, IAEA, INDC(NDS)-0833, 2021).", "Spin–orbit coupling is left out, which can move the gradients at and beside Hg. In our tests it moved some heavy elements' by next to nothing, and Bi's in Bi₂Se₃ by over half.", "We haven't compared a gradient at Hg with measurement, so the known error doesn't cover it.", "The remaining notes are on the crystal's structure and ground state.", "With spin–orbit coupling a gap in r²SCAN+rVV10 is usually too narrow, so it needn't be nearer the real one than the gap without."], "caution": "The crystal's structure or ground state is in some doubt; see the notes after the results.", "structure": {"cell": {"a": 3.551, "c": 7.384}, "sites": [["Hg", "1a", 0, 0, 0], ["As", "2d", "1/3", "2/3", 0.4067]], "relaxed_in": "r²SCAN+rVV10", "starting_structure": "a calculated one from the Alexandria database"}, "values": {"sites": {"Hg": {"Vzz_1e21_V_per_m2": -0.38, "asymmetry": 0.0, "Vzz_axis": "along c", "isotope": "201Hg", "quadrupole_coupling_size_MHz": 3.51, "highest_NQR_line_MHz": 1.76}, "As": {"Vzz_1e21_V_per_m2": -8.16, "asymmetry": 0.0, "isotope": "75As", "quadrupole_coupling_size_MHz": 61.3, "highest_NQR_line_MHz": 30.7}}}, "ground_state": {"method": "r²SCAN+rVV10", "program": "dft", "energy_above_hull_meV_per_atom": 38, "magnetic_order": "none"}, "notes_on_the_results": {"notes": ["The remaining notes are on the crystal's structure and ground state.", "In r²SCAN+rVV10, a gap as narrow as this crystal's is often half the real one, or less."]}, "run_times": {"this_property": ["r²SCAN+rVV10 single point with electric field gradients (3 atoms, 540 k-points): 5 s on 4 vCPUs (Intel Xeon)."]}}